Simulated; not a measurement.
{"formula": "Sr2Cu4GeSb3", "space_group": "P-4m2", "property": "Bader charges", "method": {"name": "r²SCAN, with Bader's analysis of the density", "program": "our DFT code", "known_error": "In our tests on over 100 crystals, our DFT code's and VASP's mean charges of an element differed by 0.01 e in the median, and by about 0.3 e at most, in perchlorates, where our DFT code's match a calculation with all the electrons."}, "notes": ["Sites are numbered by element in the order of the structure's list, and are given only where an element's atoms differ by 0.05 e or more.", "A Bader charge is not an oxidation state: in a salt it's usually smaller, and in an alloy it also counts how the atoms share the space.", "Our own script averages the atoms' charges, and gives any maximum of the density on a bond between two like atoms of a non-metal or metalloid to those atoms.", "Electrons between the atoms, as in an electride, count as an atom's unless the density has a maximum there.", "The values leave out spin–orbit coupling."], "structure": {"cell": {"a": 4.442, "c": 10.82}, "sites": [["Sr", "2g", 0, 0.5, 0.2473], ["Cu", "1a", 0, 0, 0], ["Cu", "1b", 0.5, 0.5, 0], ["Cu", "2g", 0, 0.5, 0.6276], ["Ge", "1c", 0.5, 0.5, 0.5], ["Sb", "1d", 0, 0, 0.5], ["Sb", "2g", 0, 0.5, 0.8674]], "relaxed_in": "r²SCAN", "starting_structure": "a calculated one from the Alexandria database"}, "values": {"mean_charges_e": {"Sr": 1.41, "Cu": -0.14, "Ge": -0.33, "Sb": -0.64}, "charges_of_unlike_sites_e": {"Cu1": -0.06, "Cu2": -0.05, "Cu3": -0.23, "Sb1": -0.39, "Sb2": -0.76}, "mean_basin_volumes_Å3": {"Sr": 19.0, "Cu": 16.4, "Ge": 22.6, "Sb": 29.1}}, "ground_state": {"method": "r²SCAN", "program": "our DFT code", "energy_above_hull_meV_per_atom": 17, "magnetic_order": "none"}, "run_times": {"this_property": ["Our DFT code, r²SCAN single point with Bader charges (10 atoms, 384 k-points): 31 s on 4 vCPUs (AMD EPYC)."]}}